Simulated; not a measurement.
{"formula": "K2Bi2US6", "space_group": "C2/m", "property": "effective masses", "method": {"name": "r²SCAN+rVV10 without spin–orbit coupling or phonons, as the bare bands' conductivity masses, averaged over each edge's carriers at 300 K", "program": "The DFT code and BoltzTraP2 26.3.1"}, "notes": ["A carrier's mass is the harmonic mean over directions.", "The distance to the next band is the least at one k-point, among the states within 0.1 eV of the edge.", "The moments are held in their order, which a real crystal may have lost at 300 K. Another order, even of nearly the same energy, can halve or double a heavy mass.", "Values are capped at 50 mₑ. A heavier mass is only rough, and the interpolation's noise can make it far too light.", "In reality an actinide's 5f bands are much changed by spin–orbit coupling and by correlation, which are left out, so the figures for any edge that is made of them are only a rough guide.", "The remaining notes are on the crystal's structure and ground state.", "A partly filled 5f shell has several states in r²SCAN, and a calculation can end in one that is up to 0.1 eV per atom above the lowest, with another gap and another ranking of the magnetic orders.", "The ground state's moments on uranium are the spins alone, without the orbital moments that spin–orbit coupling brings. The real moments on uranium, and their order, may be quite different, or they may vanish.", "r²SCAN puts the filled 5f levels of uranium too high and the empty ones too low, so the real gap may be much wider than r²SCAN's.", "The ground state's two gaps alone don't show whether spin–orbit coupling has inverted the bands.", "With spin–orbit coupling a gap in r²SCAN+rVV10 is usually too narrow, unless the bands are inverted, so it needn't be nearer the real one than the gap without.", "r²SCAN+rVV10 can choose the wrong magnetic order, or give one to a crystal that really has none."], "caution": "Some of these results are doubtful; see the notes after them.", "structure": {"cell": {"a": 7.071, "b": 12.147, "c": 7.772, "beta": 108.03}, "sites": [["K", "4g", 0, 0.1709, 0], ["Bi", "4h", 0, 0.3318, 0.5], ["U", "2c", 0, 0, 0.5], ["S", "4i", 0.2483, 0, 0.2964], ["S", "8j", 0.2322, 0.1624, 0.7056]], "relaxed_in": "r²SCAN+rVV10", "starting_structure": "a calculated one from the Alexandria database"}, "values": {"electron_mass_mₑ": 20, "electron_masses_by_direction_mₑ": {"along a": 14, "along b": 17, "normal to the ab plane": "over 50"}, "electron_density_of_states_mass_mₑ": 11, "effective_density_of_conduction_states_at_300_K_per_cm3": 8.7e+20, "distance_to_the_next_conduction_band_of_its_spin_eV": 0.0, "hole_mass_mₑ": 16, "hole_masses_by_direction_mₑ": {"along a": 6.5, "normal to the ab plane": 38, "along b": "over 50"}, "hole_density_of_states_mass_mₑ": 8.9, "effective_density_of_valence_states_at_300_K_per_cm3": 6.7e+20, "distance_to_the_next_valence_band_of_its_spin_eV": 0.0}, "ground_state": {"method": "r²SCAN+rVV10", "program": "dft", "energy_above_hull_meV_per_atom": 9, "magnetic_order": "antiferromagnetic"}, "notes_on_the_results": {"notes": ["Electrons: 13.9 mₑ along a, 17.1 along b and 57 normal to the ab plane, with a harmonic mean of 20.2. Their density-of-states mass, with all bands and valleys, is 10.6 mₑ. At the edge's own wavevector, the next band of its spin lies 0.06 eV higher. Among the states within 0.1 eV of the edge, that vertical distance falls to zero.", "Holes: 6.45 mₑ along a, 38.3 normal to the ab plane and 290 along b, with a harmonic mean of 16.2. Their density-of-states mass, with all bands and valleys, is 8.91 mₑ. At the edge's own wavevector, the next band of its spin lies 0.11 eV lower. Among the states within 0.1 eV of the edge, that vertical distance falls to zero.", "HSE06 puts a band edge in another valley, so the masses may differ from these.", "The gap of these bands, 1.05 eV, is well under HSE06's, 2.59, so their edges may be other states than the real ones, or have other shapes.", "The magnetic cell is twice as large as the crystal's primitive cell. That folds the bands, so the next band can be the same one, brought from another wavevector.", "The remaining notes are on the crystal's structure and ground state.", "The spins lie 7.0 Å or more apart and hardly couple, so they would be paramagnetic at all but the lowest temperatures."], "on_the_method": {"known_error": "We have no test on magnets or on bands as narrow as its electrons' and holes', whose masses depend strongly on the functional, and whose real carriers often hop as small polarons."}}, "run_times": {"this_property": ["r²SCAN+rVV10 single point with band energies, 5 runs (22 atoms, 80 k-points, spin-polarised): from 51 s (bands at 1 k-point) to 4.8 min (bands at 320 k-points) on 16 vCPUs (Intel Xeon), summing to 10 min.", "BoltzTraP2, band interpolation and Boltzmann transport (22 atoms, 10 bands, 115 irreducible k-points): 4 s on 4 vCPUs (AMD EPYC).", "Together these used 2.7 vCPU-hours."]}}